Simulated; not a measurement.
{"formula": "CsMnF3", "space_group": "Pm-3m", "property": "Bader charges", "method": {"name": "r²SCAN+U (U = 1.7 eV on Mn), with Bader's analysis of the density", "program": "our DFT code", "known_error": "In our tests on over 100 crystals, our DFT code's and VASP's mean charges of an element differed by 0.01 e in the median, and by about 0.3 e at most, in perchlorates, where our DFT code's match a calculation with all the electrons."}, "notes": ["A Bader charge is not an oxidation state: in a salt it's usually smaller, and in an alloy it also counts how the atoms share the space.", "Our own script averages the atoms' charges, and gives any maximum of the density on a bond between two like atoms of a non-metal or metalloid to those atoms.", "The remaining notes are on the crystal's structure and ground state.", "In our tests on five chlorides and bromides, the gap in r²SCAN with a U was up to 1.5 eV too narrow. We have tested no fluoride, whose gap may be several eV too narrow.", "r²SCAN+U can choose the wrong magnetic order, or give one to a crystal that really has none."], "values": {"mean_charges_e": {"Cs": 0.91, "Mn": 1.65, "F": -0.85}, "mean_basin_volumes_Å3": {"Cs": 29.1, "Mn": 10.2, "F": 14.0}}, "structure": {"cell": {"a": 4.333}, "sites": [["Cs", "1a", 0, 0, 0], ["Mn", "1b", 0.5, 0.5, 0.5], ["F", "3c", 0, 0.5, 0.5]], "relaxed_in": "r²SCAN+U (U = 1.7 eV on Mn)", "starting_structure": "a calculated one from the Materials Cloud three-dimensional crystals database, as copied in the data set Massive Atomic Diversity"}, "ground_state": {"method": "r²SCAN+U", "program": "our DFT code", "energy_above_hull_meV_per_atom": 0, "magnetic_order": "antiferromagnetic"}, "run_times": {"this_property": ["Our DFT code, r²SCAN+U single point with Bader charges (10 atoms, 6×6×6 k-mesh, spin-polarised): 16 s on 4 vCPUs (AMD EPYC)."]}}